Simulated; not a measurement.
{"formula": "C3H5NO2SZn", "space_group": "P2_12_12_1", "property": "vacancy", "of": {"defect": "Zn vacancy", "charge": 0}, "method": {"name": "r²SCAN+rVV10 supercell, relaxed in a fixed cell", "program": "dft", "known_error": "In 25 pure metals the vacancy's energy was 0.3 eV from the measured one on average and up to 1.1 eV off, and five vacancies other than O's in compounds with a gap were 0.2 to 1.1 eV too low; no alloy or metallic compound was checked, and of magnetic compounds only two oxides, whose O vacancies were 0.3 and 0.9 eV too high."}, "notes": ["Only the neutral defect was calculated, though in a crystal with a gap a charged one may cost less.", "The remaining notes are on the crystal's structure and ground state.", "The gap in r²SCAN+rVV10 is typically 20 to 30% too narrow, by our tests."], "values": {"formation_energy_with_its_atom_put_in_its_element_eV": null, "element_as": null, "change_of_net_moment_muB": null}, "structure": {"cell": {"a": 5.931, "b": 8.739, "c": 9.35}, "sites": [["N", "4a", 0.1788, 0.2069, 0.24], ["H", "4a", 0.0204, 0.2256, 0.2774], ["H", "4a", 0.1342, 0.3672, 0.7242], ["H", "4a", 0.1936, 0.1933, 0.6341], ["H", "4a", 0.162, 0.8231, 0.9396], ["H", "4a", 0.1891, 0.0916, 0.2251], ["Zn", "4a", 0.2295, 0.3221, 0.0505], ["C", "4a", 0.0815, 0.2487, 0.7105], ["C", "4a", 0.1582, 0.7439, 0.8486], ["C", "4a", 0.2277, 0.5861, 0.9028], ["O", "4a", 0.0966, 0.5228, 0.9941], ["O", "4a", 0.094, 0.4706, 0.358], ["S", "4a", 0.1083, 0.1454, 0.88]], "relaxed_in": "r²SCAN+rVV10", "starting_structure": "a measured one from the Crystallography Open Database"}, "ground_state": {"method": "r²SCAN+rVV10", "program": "dft", "energy_above_hull_meV_per_atom": 161, "magnetic_order": "none"}, "notes_on_the_results": {"notes": ["Its energy isn't settled. Of the 49 atoms over 5.0 Å away, it moves 2 by more than the 0.5 Å that is allowed. The largest such move is H's 0.62 Å, so the supercell may be too small for it, or the crystal unstable. In a supercell of 104 atoms that repeats every 10.6 Å, the calculation gave 3.87 eV for the vacancy, against hcp Zn (space group P6_3/mmc). A lone vacancy's energy in this crystal may be very different, so nothing here counts as a value. A learned potential (PET-OMat) gave DFT its first guess. Four further starting structures for DFT had a new bond between two of the vacancy's anions. Those gave no clearly lower form."]}, "run_times": {"this_property": ["The learned potential PET-OMat, relaxations of a supercell with a vacancy (103 atoms, 1 defect position): 9.3 min on 16 vCPUs (Intel Xeon).", "r²SCAN+rVV10 relaxation in a fixed cell, 9 runs (9 k-points): from 44 s (104 atoms, 11 steps) to 2.3 min (103 atoms, 32 steps) on 16 vCPUs, summing to 12 min.", "r²SCAN+rVV10 single point, 19 runs: from 15 s (52 atoms, 54 k-points) to 55 s (103 atoms, 9 k-points, spin-polarised) on 16 vCPUs, summing to 9.7 min.", "r²SCAN+rVV10 single point (52 atoms, 18 k-points): 22 s on 4 vCPUs (AMD EPYC).", "Together these used 8.3 vCPU-hours.", "Its runs, timed or not, include those on the perfect crystal, but not any shared ones behind its element's energy."]}}